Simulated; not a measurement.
{"formula": "BaZnO2", "space_group": "Cmcm", "property": "effective masses", "method": {"name": "r²SCAN without spin–orbit coupling or phonons, as the bare bands' conductivity masses, averaged over each edge's carriers at 300 K", "program": "The DFT code and BoltzTraP2 26.3.1", "known_error": "In our tests against HSE06 with spin–orbit coupling, r²SCAN's mean masses were 8% off for the electrons of 12 semiconductors and 13% off for the holes of nine, which were mostly too light."}, "notes": ["A carrier's mass is the harmonic mean over directions.", "The distance to the next band is the least at one k-point, among the states within 0.1 eV of the edge.", "Values are capped at 50 mₑ. A heavier mass is only rough, and the interpolation's noise can make it far too light.", "The remaining notes are on the crystal's structure and ground state.", "The gap in r²SCAN is typically 20 to 30% too narrow, by our tests."], "caution": "The crystal's structure or ground state is in some doubt; see the notes after the results.", "structure": {"cell": {"a": 3.478, "b": 11.986, "c": 5.945}, "sites": [["Ba", "4c", 0, 0.3728, 0.25], ["Zn", "4c", 0, 0.1073, 0.25], ["O", "4a", 0, 0, 0], ["O", "4c", 0, 0.691, 0.25]], "relaxed_in": "r²SCAN", "starting_structure": "a calculated one from the Alexandria database"}, "values": {"electron_mass_mₑ": 0.37, "electron_masses_by_direction_mₑ": {"along a": 0.32, "along c": 0.38, "along b": 0.41}, "electron_density_of_states_mass_mₑ": 0.36, "effective_density_of_conduction_states_at_300_K_per_cm3": 5.4e+18, "conduction_bottom_at": "Γ", "distance_to_the_next_conduction_band_eV": 1.22, "hole_mass_mₑ": 2.1, "hole_masses_by_direction_mₑ": {"along c": 0.82, "along a": 5.0, "along b": "over 50"}, "hole_density_of_states_mass_mₑ": 5.3, "effective_density_of_valence_states_at_300_K_per_cm3": 3e+20, "valence_top_at": "Γ", "distance_to_the_next_valence_band_eV": 0.11}, "ground_state": {"method": "r²SCAN", "program": "dft", "energy_above_hull_meV_per_atom": 6, "magnetic_order": "none"}, "notes_on_the_results": {"notes": ["Holes, whose edge lies at Γ: 0.82 mₑ along c, 4.96 along a and 450 along b, with a harmonic mean of 2.11. Their density-of-states mass, with all bands and valleys, is 5.26 mₑ. At the edge's own wavevector, the next band lies 0.18 eV lower. Among the states within 0.1 eV of the edge, that vertical distance falls to about 0.11 eV.", "The remaining notes are on the crystal's structure and ground state.", "The crystal lies 6 meV per atom above another structure of this formula, a measured one (COD 1540010) in space group P3_121."]}, "run_times": {"this_property": ["r²SCAN single point with band energies (8 atoms, 80 k-points, bands at 99 k-points): 8 s on 4 vCPUs (AMD EPYC).", "r²SCAN single point with band energies, 4 runs (8 atoms, 80 k-points): from 5 s (bands at 320 k-points) to 8 s (bands at 234 k-points) on 16 vCPUs (AMD EPYC), summing to 27 s.", "BoltzTraP2, band interpolation and Boltzmann transport (8 atoms, 5 bands, 556 irreducible k-points): 7 s on 4 vCPUs (Intel Xeon).", "Together these used 8.2 vCPU-minutes."]}}